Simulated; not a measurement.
{"formula": "CaNbO4", "space_group": "P-1", "property": "elastic stiffness", "method": {"name": "r²SCAN, from the stresses under strains of about 1% with the atoms relaxed, at 0 K", "program": "dft", "known_error": "In our tests of r²SCAN on semiconductors and insulators without moments, the bulk modulus was typically 6% from the measured one (167 crystals), and the shear modulus 4%, mostly too high (57)."}, "notes": ["The constants are the independent ones, in Voigt's notation, with x along a and y in the plane of a and b.", "The first three moduli are a polycrystal's, as Hill's means of Reuss's and Voigt's bounds, and they give the sound speeds and the Debye temperature. The hydrostatic bulk modulus is a single crystal's, in the limit of zero pressure. The minimum conductivity is Cahill's estimate of what vibrations alone would carry in the same solid fully disordered, at high temperature, and isn't the crystal's.", "An elastically stable crystal can still have unstable vibrations.", "The remaining notes are on the crystal's structure and ground state.", "In a wide-gap oxide of Ti, V, Nb, Ta, Mo or W, the gap in r²SCAN is typically 0 to 15% below the measured edge of absorption, by our tests."], "caution": "Some of these results are doubtful; see the notes after them.", "values": {"bulk_modulus_GPa": 97.7, "shear_modulus_GPa": 38.6, "young_modulus_GPa": 102, "poisson_ratio": 0.33, "elastically_stable": true, "elastic_constants_GPa": {"C11": 202, "C12": 60.9, "C13": 82.6, "C22": 149, "C23": 61.9, "C33": 215, "C44": 37.0, "C55": 35.1, "C66": 51.0, "C14": 0.6, "C15": 14.5, "C16": -15.7, "C24": 8.2, "C25": 5.0, "C26": -9.8, "C34": 28.6, "C35": 16.0, "C36": 8.1, "C45": -20.5, "C46": -0.7, "C56": -4.5}, "density_g_per_cm3": 3.86, "hydrostatic_bulk_modulus_GPa": 86.9, "bulk_modulus_bounds_GPa": [86.9, 108], "shear_modulus_bounds_GPa": [28.5, 48.6], "universal_anisotropy_index": 3.8, "bulk_over_shear_modulus": 2.53, "young_moduli_along_x_y_z_GPa": [151, 121, 117], "linear_compressibilities_along_x_y_z_per_TPa": [2.46, 4.78, 4.27], "longitudinal_sound_speed_km_per_s": 6.21, "transverse_sound_speed_km_per_s": 3.16, "mean_sound_speed_km_per_s": 3.54, "debye_temperature_K": 436, "minimum_lattice_thermal_conductivity_W_per_m_K": 1.2}, "structure": {"cell": {"a": 5.289, "b": 5.408, "c": 6.408, "alpha": 70.84, "beta": 78.31, "gamma": 83.44}, "sites": [["Ca", "2i", 0.2029, 0.4249, 0.235], ["Nb", "2i", 0.2723, 0.0827, 0.8496], ["O", "2i", 0.0158, 0.8058, 0.9269], ["O", "2i", 0.1766, 0.3476, 0.6175], ["O", "2i", 0.4873, 0.0544, 0.3848], ["O", "2i", 0.4966, 0.7532, 0.041]], "relaxed_in": "r²SCAN", "starting_structure": "a calculated one from the Alexandria database"}, "ground_state": {"method": "r²SCAN", "program": "dft", "energy_above_hull_meV_per_atom": 67, "magnetic_order": "none"}, "notes_on_the_results": {"notes": ["The crystal is so anisotropic that its polycrystal's shear modulus, and what follows from that, is only a rough guide."]}, "run_times": {"this_property": ["r²SCAN relaxation in a fixed cell for the elastic constants, 13 runs (12 atoms, 112 k-points): from 8 s (1 step) to 19 s (7 steps) on 16 vCPUs (AMD EPYC), summing to 3.2 min."]}}